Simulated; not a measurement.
{"formula": "TlHIF7", "space_group": "P-1", "property": "relaxed structure and formation energy", "method": {"name": "r²SCAN", "program": "our DFT code", "known_error": "On layered and molecular crystals in our tests, it missed measured formation enthalpies by 0.09 eV per atom on average, and without dispersion forces made volumes 4% too large. Its competing phases and elements may have used any of our builds. Put on one zero, their energies agreed within 0.13 meV per atom in nine of ten, but about one magnetic run in fifty ended in another state."}, "notes": ["A learned potential took the relaxation's first steps, and DFT finished it. No distortion of lower symmetry was looked for, except any that an order of spins or orbitals brings, so the crystal may be unstable against one.", "The values with spin–orbit coupling rest on a further run, with no atom moved. All the others leave it out. In our tests on six compounds, our DFT code and VASP differed by 0.01 eV per atom on average in the coupling's effect on the formation energy.", "The hull is built from a list of measured and predicted phases of these elements, in the same method. Most of those were relaxed by a learned potential and then loosely by DFT, which in a few left the potential's cell as it was.", "Without spin–orbit coupling, which lowers free atoms of Tl, Pb, Bi and Po, the cohesive energy is too high.", "A label such as F1 counts that element's sites, in the structure's order.", "Our list of phases has no other structure of this formula, so none was compared.", "The gap of a halide in r²SCAN is typically 25 to 35% too narrow, by our tests.", "With spin–orbit coupling a gap in r²SCAN is usually too narrow, so it needn't be nearer the real one than the gap without."], "structure": {"cell": {"a": 5.117, "b": 7.998, "c": 8.226, "alpha": 109.55, "beta": 104.88, "gamma": 92.29}, "sites": [["Tl", "2i", 0.1761, 0.3355, 0.2499], ["H", "2i", 0.1865, 0.7099, 0.5529], ["I", "2i", 0.3107, 0.1507, 0.745], ["F", "2i", 0.0525, 0.835, 0.5312], ["F", "2i", 0.117, 0.34, 0.8517], ["F", "2i", 0.2208, 0.0333, 0.8986], ["F", "2i", 0.2796, 0.6063, 0.5815], ["F", "2i", 0.3983, 0.9943, 0.2882], ["F", "2i", 0.4225, 0.7256, 0.0392], ["F", "2i", 0.4946, 0.3154, 0.672]], "relaxed_in": "r²SCAN", "before_relaxation": {"source": "a guess, made by putting other elements into another crystal's structure, and relaxing or resizing it with learned potentials", "space_group": "P-1", "cell": {"a": 5.18, "b": 7.983, "c": 8.225, "alpha": 109.44, "beta": 106.72, "gamma": 91.83}, "sites": [["Tl", "2i", 0.1668, 0.3293, 0.2431], ["H", "2i", 0.1919, 0.7135, 0.5501], ["I", "2i", 0.3078, 0.1536, 0.746], ["F", "2i", 0.0557, 0.8463, 0.5296], ["F", "2i", 0.0987, 0.3359, 0.8485], ["F", "2i", 0.2298, 0.0314, 0.9011], ["F", "2i", 0.2786, 0.6105, 0.578], ["F", "2i", 0.3915, 0.9848, 0.2834], ["F", "2i", 0.4256, 0.7142, 0.0312], ["F", "2i", 0.475, 0.3255, 0.6719]]}}, "values": {"formation_energy_eV_per_atom": -1.764, "energy_above_hull_meV_per_atom": 0, "cohesive_energy_eV_per_atom": 2.95, "band_gap_eV": 4.94, "gap_is_direct": false, "least_direct_gap_eV": 5.06, "density_g_per_cm3": 5.09, "volume_Å3_per_atom": 15.18, "magnetic_order": "none", "formation_energy_with_spin_orbit_eV_per_atom": -1.734, "band_gap_with_spin_orbit_eV": 4.65, "least_direct_gap_with_spin_orbit_eV": 4.67, "dimensions_of_bonding": 2, "is_polar": false, "nearest_neighbours_Å": {"H–F": 1.04, "I–F": 1.86, "Tl–F": 2.72}, "neighbours": {"Tl": "11 F at 2.72 to 3.29 Å [2 more F at 3.45 to 3.50 Å]", "H": "2 F at 1.04 and 1.27 Å (172° apart)", "I": "5 F at 1.86 to 1.94 Å", "F1": "1 H at 1.27 Å and 1 Tl at 3.01 Å", "F2 and F3": "1 I at 1.93 to 1.94 Å and 2 Tl at 3.15 to 3.29 Å", "F4": "1 H at 1.04 Å and 3 Tl (1 at 2.72, 1 at 2.76 and 1 at 2.98 Å)", "F5 and F7": "1 I at 1.92 to 1.94 Å and 1 Tl at 2.99 to 3.08 Å (I–F–Tl 144 to 152°)", "F6": "1 I at 1.86 Å"}, "lowest_mixture_of_other_formulas": [{"formula": "IF5", "space_group": "C2/c", "share_of_atoms": 0.51, "formation_energy_eV_per_atom": -1.686, "structure_is_from": "the Materials Project"}, {"formula": "TlH2F3", "space_group": "P2_12_12_1", "share_of_atoms": 0.3, "formation_energy_eV_per_atom": -1.793, "structure_is_by_analogy": true}, {"formula": "Tl2F5", "space_group": "P6_3mc", "share_of_atoms": 0.175, "formation_energy_eV_per_atom": -2.025, "structure_is_by_analogy": true}, {"formula": "I2", "share_of_atoms": 0.015}], "energy_above_that_mixture_meV_per_atom": -12}, "notes_on_the_results": {"notes": ["Through its 11 F, Tl shares edges with 4 Tl and 1 I, and corners with 2 Tl and 5 I. Through its 5 F, I shares an edge with 1 Tl, and corners with 5 Tl.", "The strongest bonds, judged by their lengths, form layers, and the shortest contact between those is F–F at 3.08 Å.", "The formation energy is relative to hcp Tl, H₂ molecules, solid I₂ and F₂ molecules.", "No moments survive from a start with parallel spins.", "The band gap is indirect, from the zone-boundary point k = (0, 0, 0.5) to a point near k = (−0.45, 0.45, 0.17). The least direct gap lies at the zone-boundary point k = (0, 0, 0.5). Here k is in the reciprocal axes of the conventional cell."]}, "run_times": {"relaxation_and_ground_state": ["The learned potential PET-MAD, first guess at the structure, which DFT may not use (20 atoms): 15 s on 4 vCPUs (Intel Xeon).", "Our DFT code, r²SCAN single point (20 atoms, 45 k-points, spin-polarised): 9 s on 16 vCPUs (AMD EPYC).", "Our DFT code, r²SCAN single point (20 atoms, 36 k-points): 16 s on 4 vCPUs (Intel Xeon).", "Our DFT code, r²SCAN relaxation, 2 runs (20 atoms): 14 s (144 k-points, 2 steps) and 38 s (45 k-points, 12 steps) on 16 vCPUs.", "Our DFT code, r²SCAN single point with band energies, 2 runs (20 atoms, 45 k-points): 9 s (bands at 53 k-points) and 26 s (bands at 150 k-points) on 16 vCPUs.", "Our DFT code, r²SCAN+SOC single point with band energies, 2 runs (20 atoms, 36 k-points): 14 s (bands at 15 k-points) and 15 s (with a search for the band edges over many further k-points) on 16 vCPUs (AMD EPYC).", "Together these used 35 vCPU-minutes."]}}